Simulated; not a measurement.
{"material": "ZrO2 with Y on 6.25% of the cation sites, Si on 3.12% of the cation sites and compensating vacancies on 1.56% of the O sites, stress-free", "wanted": "its permittivity, stiffness and piezoelectric constants", "series": ["Fluorite oxides with 2 Y on cation sites, 1 Si on cation sites and 1 anion vacancy, in a cell of 32 formula units, stress-free: the host changes", "ZrO2 with 2 X on cation sites, 1 Si on cation sites and 1 anion vacancy, in a cell of 32 formula units, stress-free: the element X changes", "ZrO2 with 2 Y on cation sites, 1 X on cation sites and 1 anion vacancy, in a cell of 32 formula units, stress-free: the element X changes", "ZrO2 with 2n Y on cation sites, n Si on cation sites and n anion vacancies, in a cell of 32 formula units, stress-free: the number n changes"], "method": "Plane-wave PAW DFT in our DFT code, at 0 K, in a neutral periodic cell of 32 formula units, Zr29Y2SiO63, with a smooth cutoff centred at 570 eV (510 in HSE06). Structures were searched with the learned potential PET-MAD, and relaxed on the forces of r²SCAN+rVV10. The cations are in one fixed quasi-random arrangement. Vacancies and guest anions are on the lowest sites that a search of each stress-free phase found. The search for the tetragonal phase leans against forms in which Hf and Zr lose their eighth bond, so such a form can lie lower. The cell's edges are relaxed and its angles held, but for the monoclinic one. Values in r²SCAN, PBEsol, LDA and HSE06 are each relaxed again in that functional, on its own lattice. Gaps are between the last filled and the first empty level on four k-points that include Γ, after a search for lower electronic states. Optical permittivities and Born charges are by perturbation theory, on k-points that our DFT code refines. The ions' harmonic response, the stiffness and the Berry phases are by finite differences on the k-point (¼, ¼, ¼), and in HSE06 on those four points.", "definitions": "Permittivities are relative and at fixed strain, stiffnesses are at fixed field, and piezoelectric constants are the proper ones. All are those of one domain, with no part from moving walls, hopping defects or a change of phase. Axes 1, 2 and 3 are x, y and z, which lie along or near each cell's a, b and c. In the polar phase a is the long axis, and c points along the polarisation as counted from the fluorite structure. The tetragonal phase has a cell like the fluorite's, and its fourfold axis is that of its largest shift, which is usually a. d33f is along c, with the plane across it clamped. A mean is a third of the trace. The effective polar frequency is that at which one vibration with all the Born charges' strength would give the ions' part of the permittivity. The shifts are means along axis 3, for a field or a strain along it, and linearity is tested only there. Coordinations are Hoppe's effective ones.", "known_errors": ["Mean errors of r²SCAN+rVV10 against measurements at room temperature, with marks that were set beforehand: monoclinic and polar fluorites' static permittivity, 17% on 4 values (mark 25%); bulk yttria-stabilised zirconia's static permittivity, 21% on 4 values (mark 20%) and 44% on 1 change with doping, which misses; doped tetragonal and cubic films' static permittivity, 41% on 6 values (mark 25%), which misses; yttria-stabilised zirconia's optical permittivity, 9% on 1 value (mark 10%).", "For HfO2 and its alloys alone, the sizes were off by these amounts: static permittivity −31 to +145% (8 values).", "For ZrO2 and its alloys alone, the sizes were off by these amounts: static permittivity −11 to +27% (6 values); optical permittivity +9% (1 value).", "Laboratories differ by up to about half on these permittivities. Stiffnesses, piezoelectric constants, strained films and uncompensated vacancies weren't checked against measurements.", "Against denser k-meshes, in one or two doped cells, the semilocal permittivities, stiffnesses and e33 moved by 0.2% at most, and the shears' e by under 2%, but the one k-point splits tetragonal HfO2's two equal principal values by up to 6%.", "In 16 polar cells VASP, along our DFT code's patterns of shifts, differed on average by 2.9% in the ions' part of ε33, 3.7% in e33 and 0.6% in C33.", "In 3 doped hafnias, the standard deviation between two or three quasi-random arrangements was 0 to 2% in the monoclinic phase's mean static permittivity, 1 to 5% in the polar one's, 18 to 39% in the tetragonal one's and 7 to 43% in e33.", "In 5 doped zirconias, the standard deviation between two or three quasi-random arrangements was 0 to 1% in the monoclinic phase's mean static permittivity, 1 to 10% in the polar one's, 2 to 7% in the tetragonal one's and 3 to 32% in e33."], "doubts": ["Some of these results are doubtful; see the notes after them."], "phases": {"polar orthorhombic (Pca2₁)": {"mean_static_permittivity": {"r²SCAN+rVV10": 26.6, "r²SCAN": 27.1, "PBEsol": 27.8, "LDA": 26.6, "HSE06": 25.6}, "static_permittivity_11_22_33": {"r²SCAN+rVV10": [21.3, 27.1, 31.4], "r²SCAN": [21.7, 28.0, 31.5], "PBEsol": [22.6, 28.8, 32.0], "LDA": [21.4, 27.0, 31.5], "HSE06": [20.8, 26.7, 29.3]}, "mean_optical_permittivity": {"r²SCAN+rVV10": 4.91, "r²SCAN": 4.88, "PBEsol": 5.35, "LDA": 5.34, "HSE06": 4.55}, "e33_C_per_m2": {"r²SCAN+rVV10": -0.76, "r²SCAN": -0.58, "PBEsol": -0.64, "LDA": -0.96, "HSE06": -0.6}, "e31_C_per_m2": {"r²SCAN+rVV10": -0.57, "r²SCAN": -0.79, "PBEsol": -0.45, "LDA": -0.09, "HSE06": -0.91}, "e32_C_per_m2": {"r²SCAN+rVV10": -1.23, "r²SCAN": -1.13, "PBEsol": -1.09, "LDA": -1.19, "HSE06": -1.07}, "e15_C_per_m2": {"r²SCAN+rVV10": 0.09, "r²SCAN": 0.02, "PBEsol": 0.09, "LDA": 0.17, "HSE06": -0.03}, "e24_C_per_m2": {"r²SCAN+rVV10": 0.84, "r²SCAN": 0.81, "PBEsol": 0.86, "LDA": 0.89, "HSE06": 0.69}, "d33_pm_per_V": {"r²SCAN+rVV10": -0.8, "r²SCAN": -0.2, "PBEsol": -0.7, "LDA": -1.9, "HSE06": -0.3}, "d31_pm_per_V": {"r²SCAN+rVV10": 0.3, "r²SCAN": -1.0, "PBEsol": 0.6, "LDA": 2.3, "HSE06": -1.6}, "d32_pm_per_V": {"r²SCAN+rVV10": -3.0, "r²SCAN": -2.6, "PBEsol": -3.0, "LDA": -3.3, "HSE06": -2.1}, "d15_pm_per_V": {"r²SCAN+rVV10": 2.5, "r²SCAN": 1.6, "PBEsol": 2.8, "LDA": 3.6, "HSE06": 0.5}, "d24_pm_per_V": {"r²SCAN+rVV10": 13.2, "r²SCAN": 13.1, "PBEsol": 14.8, "LDA": 13.8, "HSE06": 10.6}, "d33f_pm_per_V": {"r²SCAN+rVV10": -1.82, "r²SCAN": -1.32, "PBEsol": -1.5, "LDA": -2.37, "HSE06": -1.38}, "C11_C22_C33_GPa": {"r²SCAN+rVV10": [331, 371, 371], "r²SCAN": [313, 364, 368], "PBEsol": [318, 355, 355], "LDA": [349, 380, 376], "HSE06": [310, 371, 379]}, "C23_C13_C12_GPa": {"r²SCAN+rVV10": [127, 113, 136], "r²SCAN": [123, 105, 125], "PBEsol": [123, 110, 131], "LDA": [135, 128, 150], "HSE06": [124, 100, 120]}, "C44_C55_C66_GPa": {"r²SCAN+rVV10": [70, 65, 102], "r²SCAN": [69, 61, 98], "PBEsol": [65, 62, 98], "LDA": [69, 67, 105], "HSE06": [73, 61, 99]}, "Hill_bulk_and_shear_moduli_GPa": {"r²SCAN+rVV10": [201, 90], "r²SCAN": [192, 88], "PBEsol": [193, 85], "LDA": [213, 91], "HSE06": [191, 90]}, "gap_eV": {"r²SCAN+rVV10": 4.1, "r²SCAN": 4.13, "PBEsol": 3.63, "LDA": 3.63, "HSE06": 5.29}, "lattice_constants_A": {"r²SCAN+rVV10": [5.27, 5.078, 5.103], "r²SCAN": [5.287, 5.089, 5.116], "PBEsol": [5.255, 5.066, 5.091], "LDA": [5.207, 5.031, 5.053], "HSE06": [5.271, 5.075, 5.102]}, "what_explains_them_in_r²SCAN+rVV10": {"volume_per_cation_site_A3": 34.14, "density_g_per_cm3": 5.867, "by_element": {"Y": {"coordination": 6.7, "bond_A": 2.265, "bader_charge_e": 2.25, "mean_born_charge_e": 4.03, "shift_against_O_pm_per_MV_per_cm": 1.25, "shift_against_O_pm_per_percent_of_strain": -1.07}, "Zr": {"coordination": 6.5, "bond_A": 2.139, "bader_charge_e": 2.69, "mean_born_charge_e": 5.34, "shift_against_O_pm_per_MV_per_cm": 1.21, "shift_against_O_pm_per_percent_of_strain": -0.62}, "Si": {"coordination": 4.0, "bond_A": 1.679, "bader_charge_e": 3.3, "mean_born_charge_e": 3.86, "shift_against_O_pm_per_MV_per_cm": -0.5, "shift_against_O_pm_per_percent_of_strain": -2.39}, "O": {"coordination": 3.2, "bond_A": 2.112, "bader_charge_e": -1.36, "mean_born_charge_e": -2.65}}, "largest_shear_stress_that_the_held_shape_leaves_GPa": 0.7, "anions'_mean_polar_shift_A": 0.243, "vacancies'_and_guest_anions'_sites": [{"what": "anion vacancy", "bonded_sites": ["Si", "Zr", "Zr"], "nearest_dopant_A": 2.1}], "effective_polar_frequency_per_cm": 288, "ions'_part_of_the_permittivity_33": {"linear": 26.5, "between fields of ±1 MV/cm": 26.7}, "with_the_ions_clamped": {"e33_C_per_m2": 0.59, "C33_GPa": 426}, "ions'_part_of_e33_C_per_m2": {"linear": -1.35, "between strains of ±0.5%": -1.36}}}, "tetragonal (P4₂/nmc)": {"mean_static_permittivity": {"r²SCAN+rVV10": 36.2, "r²SCAN": 39.7, "PBEsol": 40.9, "LDA": 33.6, "HSE06": 38.1}, "static_permittivity's_principal_values": {"r²SCAN+rVV10": [22.7, 41.0, 45.1], "r²SCAN": [22.0, 44.0, 53.1], "PBEsol": [25.2, 46.0, 51.5], "LDA": [24.5, 35.7, 40.6], "HSE06": [22.2, 41.6, 50.4]}, "mean_optical_permittivity": {"r²SCAN+rVV10": 4.94, "r²SCAN": 4.9, "PBEsol": 5.39, "LDA": 5.4, "HSE06": 4.58}, "Hill_bulk_and_shear_moduli_GPa": {"r²SCAN+rVV10": [185, 63]}, "gap_eV": {"r²SCAN+rVV10": 4.58, "r²SCAN": 4.59, "PBEsol": 4.05, "LDA": 4.06, "HSE06": 5.77}, "lattice_constants_A": {"r²SCAN+rVV10": [5.192, 5.115, 5.094], "r²SCAN": [5.221, 5.123, 5.105], "PBEsol": [5.17, 5.104, 5.082], "LDA": [5.055, 5.098, 5.055], "HSE06": [5.202, 5.107, 5.089]}, "share_of_Hf_and_Zr_with_eight_bonds_of_those_that_vacancies_allow": {"r²SCAN+rVV10": 0.95, "r²SCAN": 0.83, "PBEsol": 0.95, "LDA": 1.0, "HSE06": 0.79}, "what_explains_them_in_r²SCAN+rVV10": {"volume_per_cation_site_A3": 33.82, "density_g_per_cm3": 5.922, "by_element": {"Y": {"coordination": 7.6, "bond_A": 2.311, "bader_charge_e": 2.26, "mean_born_charge_e": 3.99, "shift_against_O_pm_per_MV_per_cm": 1.18}, "Zr": {"coordination": 6.6, "bond_A": 2.15, "bader_charge_e": 2.7, "mean_born_charge_e": 5.4, "shift_against_O_pm_per_MV_per_cm": 1.56}, "Si": {"coordination": 4.0, "bond_A": 1.644, "bader_charge_e": 3.29, "mean_born_charge_e": 3.35, "shift_against_O_pm_per_MV_per_cm": 0.55}, "O": {"coordination": 3.2, "bond_A": 2.125, "bader_charge_e": -1.36, "mean_born_charge_e": -2.67}}, "largest_shear_stress_that_the_held_shape_leaves_GPa": 0.5, "anions'_mean_tetragonal_shift_along_a_b_c_A": [0.24, 0.1, 0.01], "vacancies'_and_guest_anions'_sites": [{"what": "anion vacancy", "bonded_sites": ["Si", "Zr", "Zr", "Zr"], "nearest_dopant_A": 2.1}], "effective_polar_frequency_per_cm": 241, "ions'_part_of_the_permittivity_33": {"linear": 38.1, "between fields of ±1 MV/cm": 38.2}}}, "monoclinic (P2₁/c)": {"mean_static_permittivity": {"r²SCAN+rVV10": 19.2, "r²SCAN": 19.6, "PBEsol": 20.1, "LDA": 19.1, "HSE06": 18.9}, "static_permittivity's_principal_values": {"r²SCAN+rVV10": [16.6, 19.3, 21.8], "r²SCAN": [16.9, 19.7, 22.2], "PBEsol": [17.3, 20.2, 22.9], "LDA": [16.3, 19.2, 21.6], "HSE06": [16.5, 18.9, 21.4]}, "mean_optical_permittivity": {"r²SCAN+rVV10": 4.71, "r²SCAN": 4.69, "PBEsol": 5.12, "LDA": 5.12, "HSE06": 4.37}, "Hill_bulk_and_shear_moduli_GPa": {"r²SCAN+rVV10": [195, 74]}, "gap_eV": {"r²SCAN+rVV10": 4.18, "r²SCAN": 4.25, "PBEsol": 3.71, "LDA": 3.68, "HSE06": 5.42}, "lattice_constants_A": {"r²SCAN+rVV10": [5.357, 5.163, 5.196], "r²SCAN": [5.372, 5.179, 5.206], "PBEsol": [5.334, 5.151, 5.198], "LDA": [5.278, 5.107, 5.168], "HSE06": [5.356, 5.172, 5.188]}, "what_explains_them_in_r²SCAN+rVV10": {"angles_deg": [90.0, 90.0, 99.3], "volume_per_cation_site_A3": 35.46, "density_g_per_cm3": 5.648, "by_element": {"Y": {"coordination": 6.5, "bond_A": 2.251, "bader_charge_e": 2.24, "mean_born_charge_e": 3.94, "shift_against_O_pm_per_MV_per_cm": 0.52}, "Zr": {"coordination": 6.5, "bond_A": 2.133, "bader_charge_e": 2.68, "mean_born_charge_e": 5.25, "shift_against_O_pm_per_MV_per_cm": 0.59}, "Si": {"coordination": 4.0, "bond_A": 1.675, "bader_charge_e": 3.3, "mean_born_charge_e": 3.99, "shift_against_O_pm_per_MV_per_cm": 0.08}, "O": {"coordination": 3.2, "bond_A": 2.109, "bader_charge_e": -1.36, "mean_born_charge_e": -2.61}}, "largest_shear_stress_that_the_held_shape_leaves_GPa": 1.8, "vacancies'_and_guest_anions'_sites": [{"what": "anion vacancy", "bonded_sites": ["Si", "Zr", "Zr"], "nearest_dopant_A": 2.1}], "effective_polar_frequency_per_cm": 345, "ions'_part_of_the_permittivity_33": {"linear": 14.6, "between fields of ±1 MV/cm": 14.6}}}}, "changes": {"from": "ZrO2, stress-free", "the polar phase's mean static permittivity": {"r²SCAN+rVV10": 1.6, "r²SCAN": 1.3, "PBEsol": 1.4, "LDA": 2.1, "HSE06": 0.8, "methods_agree_on_the_sign": "yes"}, "the polar phase's e33, in C/m²": {"r²SCAN+rVV10": 0.9, "r²SCAN": 0.9, "PBEsol": 0.92, "LDA": 0.82, "HSE06": 0.81, "methods_agree_on_the_sign": "yes"}, "the polar phase's d33 with its plane clamped, in pm/V": {"r²SCAN+rVV10": 2.61, "r²SCAN": 2.58, "PBEsol": 2.79, "LDA": 2.39, "HSE06": 2.18, "methods_agree_on_the_sign": "yes"}, "the tetragonal phase's mean static permittivity": {"r²SCAN+rVV10": -12.5, "r²SCAN": -17.1, "PBEsol": -10.6, "LDA": -6.6, "HSE06": -14.2, "methods_agree_on_the_sign": "yes"}, "the monoclinic phase's mean static permittivity": {"r²SCAN+rVV10": -0.6, "r²SCAN": -0.5, "PBEsol": -0.5, "LDA": -0.4, "HSE06": -0.3, "methods_agree_on_the_sign": "yes"}}, "r²SCAN+rVV10_structure_of_the_polar_phase": {"cell_A": [[10.539, 0.0, 0.0], [0.0, 10.155, 0.0], [0.0, 0.0, 10.206]], "fractional_positions": {"Y": "0.9874 0.9899 0.9987; 0.4892 0.4951 0.5039", "Zr": "0.9842 0.9954 0.4939; 0.0200 0.7665 0.7366; 0.0115 0.7587 0.2533; 0.9898 0.4909 0.0023; 0.9878 0.4883 0.4995; 0.0147 0.2542 0.7390; 0.0171 0.2576 0.2480; 0.7664 0.9906 0.7504; 0.7632 0.9928 0.2475; 0.7356 0.7541 0.0038; 0.7365 0.7616 0.5030; 0.7634 0.4919 0.2492; 0.7262 0.2564 0.9993; 0.7400 0.2607 0.5024; 0.4852 0.9873 0.0030; 0.4891 0.9970 0.5012; 0.5144 0.7544 0.7500; 0.5149 0.7579 0.2525; 0.4809 0.4898 0.0038; 0.5108 0.2569 0.7543; 0.5175 0.2585 0.2556; 0.2690 0.9895 0.7517; 0.2651 0.9915 0.2504; 0.2313 0.7548 0.0024; 0.2380 0.7564 0.4964; 0.2606 0.4893 0.7534; 0.2656 0.4905 0.2520; 0.2318 0.2536 0.0022; 0.2404 0.2579 0.5013", "Si": "0.7524 0.5101 0.7388", "O": "0.8670 0.8365 0.8643; 0.8863 0.8612 0.6183; 0.8640 0.8602 0.3735; 0.8767 0.8479 0.1267; 0.8321 0.5954 0.6237; 0.9235 0.5986 0.3386; 0.8227 0.5910 0.0743; 0.8512 0.4327 0.8425; 0.8960 0.3431 0.6046; 0.8665 0.3588 0.3637; 0.8859 0.3522 0.1081; 0.9240 0.1007 0.8182; 0.8182 0.0908 0.5707; 0.9321 0.0930 0.3210; 0.8108 0.0933 0.0750; 0.6177 0.8815 0.8747; 0.6381 0.9019 0.6242; 0.6167 0.8890 0.3776; 0.6321 0.8910 0.1251; 0.6823 0.6294 0.8237; 0.5793 0.6697 0.5803; 0.6793 0.6519 0.3333; 0.5710 0.6539 0.0773; 0.5940 0.3736 0.8906; 0.6576 0.4084 0.6518; 0.6235 0.3879 0.3786; 0.6343 0.3914 0.1301; 0.6814 0.1545 0.8241; 0.5693 0.1717 0.5727; 0.6814 0.1536 0.3288; 0.5683 0.1551 0.0777; 0.3647 0.8528 0.8764; 0.3911 0.8600 0.6259; 0.3662 0.8591 0.3759; 0.3853 0.8523 0.1252; 0.4216 0.5961 0.8294; 0.3152 0.6025 0.5898; 0.4250 0.5963 0.3174; 0.3124 0.5887 0.0719; 0.3530 0.3593 0.8774; 0.3805 0.3538 0.6324; 0.3656 0.3539 0.3739; 0.3838 0.3534 0.1266; 0.4338 0.0890 0.8262; 0.3227 0.0912 0.5741; 0.4336 0.0902 0.3228; 0.3193 0.0863 0.0716; 0.1239 0.8818 0.8660; 0.1366 0.8901 0.6226; 0.1145 0.8931 0.3736; 0.1396 0.8837 0.1279; 0.1346 0.6286 0.8380; 0.0688 0.6576 0.5714; 0.1779 0.6548 0.3267; 0.0635 0.6555 0.0811; 0.1007 0.3762 0.8768; 0.1367 0.3936 0.6243; 0.1164 0.3919 0.3756; 0.1327 0.3980 0.1243; 0.1805 0.1500 0.8248; 0.0761 0.1529 0.5729; 0.1833 0.1569 0.3254; 0.0753 0.1608 0.0833"}}, "notes_on_the_results": {"doubts": ["The methods disagree widely on the polar phase's e33, in C/m²: from -0.96 to -0.58.", "In HSE06 the tetragonal cell has distorted with the cell's own period, and only 79% of the Hf and Zr that could have eight bonds keep them. That can halve its permittivity. The other methods are in a less distorted form."]}, "run_times": ["one phase's search with PET-MAD, and its r²SCAN+rVV10 relaxations in our DFT code, 6 runs (95 atoms): 925 to 2,366 s each on 8 vCPUs (AMD EPYC, Intel Xeon).", "r²SCAN+rVV10 relaxations and responses to fields and strains, for 3 phases, in our DFT code (95 atoms): 8,055 s on 16 vCPUs (Intel Xeon).", "the phases relaxed again in r²SCAN, in our DFT code, with steps from PET-MAD (95 atoms): 157 s on 8 vCPUs (AMD EPYC).", "r²SCAN relaxations and responses to fields and strains, for 3 phases, in our DFT code (95 atoms): 6,144 s on 16 vCPUs (Intel Xeon).", "the phases relaxed again in PBEsol, in our DFT code, with steps from PET-MAD (95 atoms): 184 s on 8 vCPUs (Intel Xeon).", "PBEsol relaxations and responses to fields and strains, for 3 phases, in our DFT code (95 atoms): 1,637 s on 16 vCPUs (AMD EPYC 9755).", "the phases relaxed again in LDA, in our DFT code, with steps from PET-MAD (95 atoms): 390 s on 8 vCPUs (Intel Xeon).", "LDA relaxations and responses to fields and strains, for 3 phases, in our DFT code (95 atoms): 650 s on 16 vCPUs (AMD EPYC 9R45).", "HSE06 relaxations and responses to fields and strains, for 3 phases, in our DFT code (95 atoms): 19,018 s on 16 vCPUs (Intel Xeon 6975P-C)."]}